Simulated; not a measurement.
{"formula": "Sr2MgIrGa2", "space_group": "Ibam", "property": "plasma frequency and Fermi velocity", "method": {"name": "r²SCAN", "program": "The DFT code and BoltzTraP2 26.3.1", "known_error": "In our tests on 28 metals, its plasma frequencies missed the measured ones by 13% in the median and were mostly too high, most of all in the magnets Fe and FeSn, at 1.7 and 2.6 times the measured."}, "notes": ["BoltzTraP2 interpolated the bands from 12926 irreducible k-points. The sums over the Fermi surface are at 300 K, without spin–orbit coupling. The plasma frequency is Drude's, unscreened. All electrons are taken to have one mean free path λ, which isn't calculated. Correlations that make electrons heavier are left out."], "structure": {"cell": {"a": 6.272, "b": 15.36, "c": 6.263}, "sites": [["Sr", "8j", 0.247, 0.1637, 0], ["Mg", "4a", 0, 0, 0.25], ["Ir", "4b", 0.5, 0, 0.25], ["Ga", "8j", 0.219, 0.4062, 0]], "relaxed_in": "r²SCAN", "starting_structure": "a calculated one from the Alexandria database"}, "values": {"plasma_frequency_eV": 2.52, "rms_fermi_velocity_1e5_m_per_s": 3.35, "resistivity_times_mean_free_path_1e-16_ohm_m2": 28.2, "lowest_plasma_frequency_eV": 2.34, "highest_plasma_frequency_eV": 2.74, "resistivity_times_mean_free_path_along_best_axis_1e-16_ohm_m2": 24.3, "resistivity_times_mean_free_path_along_worst_axis_1e-16_ohm_m2": 32.6}, "ground_state": {"method": "r²SCAN", "program": "dft", "energy_above_hull_meV_per_atom": 71, "magnetic_order": "none"}, "notes_on_the_results": {"notes": ["The plasma frequency is 2.74 eV along b, 2.46 along a and 2.34 along c, with a root mean square of 2.52. On their own k-mesh, these sums have 0.55 states per eV and atom at the Fermi level.", "The resistivity times λ is 24.3 × 10⁻¹⁶ Ω m² along b, 28.8 along a and 32.6 along c, with a harmonic mean of 28.2."]}, "run_times": {"this_property": ["r²SCAN single point with band energies, 23 runs (12 atoms, 147 k-points): from 10 s (bands at 50 k-points) to 86 s (bands at 1,846 k-points) on 16 vCPUs (AMD EPYC), summing to 19 min.", "BoltzTraP2, band interpolation and Boltzmann transport, 5 runs (12 atoms, 6 bands): from 3 s (50 irreducible k-points) to 30 s (2,236 irreducible k-points) on 4 vCPUs (AMD EPYC), summing to 45 s.", "BoltzTraP2, band interpolation and Boltzmann transport, 2 runs (12 atoms, 6 bands): 2.6 min (5,842 irreducible k-points) and 11 min (12,926 irreducible k-points) on 32 vCPUs (AMD EPYC).", "Together these used 13 vCPU-hours."]}}